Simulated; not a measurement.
{"reaction": "As(OtBu)3 + NH3 → As(NH2)(OtBu)2 + tBuOH", "what": "Exchange of OtBu in tris(tert-butoxy)arsine with NH3, in the gas", "ligands": {"OtBu": "tert-butoxo", "NH2": "amido"}, "about": "Each species is calculated as one uncharged molecule in vacuum, in its lowest form found, whatever its form in a real solid, liquid or vapour. Molecules are chosen to fill series, and some have never been made.", "series": ["Exchange of OtBu in M(OtBu)3 with NH3, in the gas", "Exchange of X in AsX3 with NH3, in the gas"], "method": {"program": "The DFT code, in Gaussian basis sets, with all electrons and scalar relativity (X2C).", "structures": "Shapes, conformers and spins were searched with the learned potential OrbMol-v2. The lowest few of each spin were then relaxed in PBE0-D3(BJ), which also gave the harmonic vibrations. That used x2c-TZVPPall on C and H, and the energies' basis on other atoms.", "energies": "Single points on those structures, each with a search for lower electronic states, in x2c-TZVPPall (quadruple zeta from K on) with added diffuse functions, and with no counterpoise correction. Open shells are unrestricted, and so is a singlet where that lowers it. Each species has the spin that is lowest in ωB97M-V, which is the main method. ωB97M(2) is a double hybrid.", "CCSD(T)": "On restricted Hartree–Fock orbitals, in x2c-TZVPPall, plus MP2's change on going to x2c-QZVPPall with added diffuse functions. Hf to Hg instead have cc-pwCVTZ-PP and cc-pwCVQZ-PP, with core potentials. The valence is correlated, with any shells just under it, and the rest is frozen. It isn't extrapolated to a complete basis.", "thermal_terms": "An ideal gas at 1 bar, of rigid rotors with PBE0-D3(BJ)'s unscaled harmonic vibrations. The entropy of modes under about 100 cm⁻¹ is damped by Grimme's formula. Only one conformer counts, so entropies and free energies of floppy molecules are rough. All the methods share these terms, and the spin–orbit shift.", "charges_and_bond_orders": "Intrinsic charges and spin populations come from the DFT code's own form of intrinsic atomic orbitals, and bond orders are Wiberg–Mayer indices in similar orbitals.", "spin_orbit_coupling": "Only degenerate radicals' first-order lowering is counted, from their PBE0 orbitals, or for a free atom from the DFT code's built-in PBE atom."}, "check_against_measurements": "This reaction counts as unchecked, as the check had too few cases like it. On 30 measured exchange enthalpies (nearly all the mean, per ligand, of replacing all of a centre's halides, methyls or hydrides with HF or water), ωB97M-V is off by a mean of 5 kJ/mol (11%), and passes the marks that were set beforehand.", "check_of_the_search": "Of 139 random reactions that were searched again, with 2.5 times the effort and other random starts, 0 of 263 species and 2 of 32 saddles came out over 4 kJ/mol lower. The largest fall in a barrier was 41 kJ/mol (13%). The reaction enthalpies moved by a mean of 0.1 kJ/mol (0.04%). That leaves out 1 whose repeat hadn't ended.", "products_less_reactants": {"enthalpy_at_298_K_kJ_per_mol": {"ωB97M-V": 28.2, "PBE0-D3(BJ)": 22.8, "r²SCAN-D4": 26.6, "ωB97M(2)": 28.9, "CCSD(T)": 28.1}, "agreement": "The 5 values agree on its sign. They span 6 kJ/mol, or 22% of ωB97M-V's.", "its_parts_kJ_per_mol": {"ωB97M-V electronic energy": 28.5, "spin–orbit shift": 0.0, "PBE0-D3(BJ) zero-point energy": 3.0, "heating to 298 K": -3.3}, "PBE0-D3(BJ)_entropy_at_298_K_J_per_mol_K": 42, "ωB97M-V_Gibbs_energy_at_1_bar_kJ_per_mol": {"298 K": 16, "500 K": 5, "700 K": -6}, "D3(BJ)_dispersion's_part_of_PBE0's_value_kJ_per_mol": 14.5}, "barrier": {"path": "One step, in the reactant's spin, in which one molecule of the co-reactant binds to the centre, and passes a hydrogen to the leaving ligand's donor atom. No other mechanism was searched, and one may be faster. Any complex of the two reactants isn't calculated here. Where a Lewis acid meets a base such as NH3 or H2O, the barrier from their complex can be higher by 100 kJ/mol or more.", "search": "It's the lowest found in 48 tries with the learned potential OrbMol-v2, refined in PBE0-D3(BJ). Only the potential's own saddle, which lies close by, was followed downhill to both sides.", "check_against_measurements": "This kind of step is unchecked, as the check had no such case. A check on 9 measured activation energies (of β-hydride elimination from alkyls of B, Al and Ga, and of the decay of SiH4, Si2H6 and GeH4) missed its marks, as only 5 gave a saddle in PBE0. With ωB97M-V added for such saddles, 9 of the same cases give one, and ωB97M-V is off by a mean of 10 kJ/mol (6.3%), and most on Si2H6, whose saddle lies under its products. Its changes between like molecules are 83% off, and too few are clear for a verdict.", "from_the_separate_reactants_to_the_saddle_without_tunnelling": {"enthalpy_at_298_K_kJ_per_mol": {"ωB97M-V": 152.8, "PBE0-D3(BJ)": 139.9, "r²SCAN-D4": 135.6, "ωB97M(2)": 157.2}, "agreement": "The 4 values agree on its sign. They span 22 kJ/mol, or 14% of ωB97M-V's.", "its_parts_kJ_per_mol": {"ωB97M-V electronic energy": 157.6, "spin–orbit shift": 0.0, "PBE0-D3(BJ) zero-point energy": 0.3, "heating to 298 K": -5.1}, "PBE0-D3(BJ)_entropy_at_298_K_J_per_mol_K": -163, "ωB97M-V_Gibbs_energy_at_1_bar_kJ_per_mol": {"298 K": 202, "500 K": 234, "700 K": 266}, "D3(BJ)_dispersion's_part_of_PBE0's_value_kJ_per_mol": -15.7}, "saddle_in_PBE0-D3(BJ)": {"imaginary_wavenumber_cm⁻¹": 320, "breaking": [{"bond": "N–H", "length_Å": 1.435, "order": 0.31}, {"bond": "As–O", "length_Å": 2.161, "order": 0.38}], "forming": [{"bond": "O–H", "length_Å": 1.074, "order": 0.54}, {"bond": "As–N", "length_Å": 2.107, "order": 0.58}], "moving_hydrogen's_intrinsic_charge_e": 0.35, "centre's_intrinsic_charge_e": 1.16, "atoms_Å": "As 0.000 0.000 0.000; C -0.929 -1.788 -3.608; C -0.052 -1.546 -2.388; C 0.257 -2.881 -1.712; C 1.252 -0.878 -2.817; O -0.818 -0.714 -1.520; H -0.436 -2.459 -4.315; H -1.145 -0.847 -4.116; H -1.876 -2.239 -3.305; H 0.844 -2.732 -0.804; H -0.666 -3.398 -1.447; H 0.829 -3.529 -2.381; H 1.771 -1.501 -3.549; H 1.924 -0.735 -1.968; H 1.061 0.097 -3.261; C -1.633 3.243 -0.926; C -0.593 2.690 -1.891; C 0.300 3.807 -2.410; C -1.265 1.971 -3.044; O 0.282 1.780 -1.194; H -2.293 3.940 -1.446; H -1.154 3.777 -0.104; H -2.233 2.436 -0.507; H -0.291 4.544 -2.957; H 1.061 3.403 -3.079; H 0.801 4.315 -1.583; H -1.909 2.671 -3.579; H -0.523 1.588 -3.745; H -1.861 1.135 -2.686; C -3.607 -0.305 -0.382; C -2.731 -0.540 0.838; C -2.362 -2.007 0.979; C -3.448 -0.063 2.093; O -1.556 0.291 0.786; H -3.088 -0.613 -1.286; H -3.866 0.752 -0.464; H -4.535 -0.873 -0.287; H -3.260 -2.605 1.143; H -1.870 -2.369 0.079; H -1.697 -2.151 1.833; H -2.822 -0.223 2.973; H -4.385 -0.607 2.227; H -3.673 1.001 2.018; N 0.591 1.671 1.139; H 0.544 2.139 -0.216; H -0.140 1.929 1.790; H 1.438 1.471 1.655"}}, "rates": {"method": "Transition-state theory for this one path, with no tunnelling or recrossing, for a free precursor molecule in 100 Pa of the co-reactant. It's capped where the step or its reverse would outrun the collisions of hard spheres 5 Å across. Where the two bind by over about 90 kJ/mol, most of the precursor can be held as their complex, and reacts more slowly than this. It's the forward rate alone, in the high-pressure limit, so a small molecule at a reactor's pressure can be far slower, and a surface far faster. The rates aren't checked against measurements, and an error of 10 kJ/mol changes one 8-fold at 300 °C. The methods share their entropies, whose error can be tenfold too, and isn't in the spread.", "200 °C": {"log10_of_the_rate_per_s": {"ωB97M-V": -15.4, "PBE0-D3(BJ)": -14.0, "r²SCAN-D4": -13.5, "ωB97M(2)": -15.9}, "spread_across_methods_in_powers_of_ten": 2.4, "in_ωB97M-V": {"set_by": "the saddle", "ΔH_kJ_per_mol": 153, "log10_of_the_prefactor_of_exp(−ΔH/RT)_per_s": 1.5}}, "300 °C": {"log10_of_the_rate_per_s": {"ωB97M-V": -12.4, "PBE0-D3(BJ)": -11.2, "r²SCAN-D4": -10.8, "ωB97M(2)": -12.8}, "spread_across_methods_in_powers_of_ten": 2.0, "in_ωB97M-V": {"set_by": "the saddle", "ΔH_kJ_per_mol": 154, "log10_of_the_prefactor_of_exp(−ΔH/RT)_per_s": 1.7}}, "400 °C": {"log10_of_the_rate_per_s": {"ωB97M-V": -10.2, "PBE0-D3(BJ)": -9.2, "r²SCAN-D4": -8.9, "ωB97M(2)": -10.5}, "spread_across_methods_in_powers_of_ten": 1.7, "in_ωB97M-V": {"set_by": "the saddle", "ΔH_kJ_per_mol": 155, "log10_of_the_prefactor_of_exp(−ΔH/RT)_per_s": 1.8}}}, "species": [{"species": "As(OtBu)3", "name": "tris(tert-butoxy)arsine", "formula": "C12H27AsO3", "spin": "singlet", "starts_relaxed": {"by the learned potential": 48, "by DFT, until clearly higher": 2}, "in_PBE0-D3(BJ)": {"bonds_to_the_centre": [{"ligand": "OtBu", "count": 1, "distances_Å": {"As–O": 1.798}, "bond_order": 0.77, "relaxed_force_constant_N_per_m": 299, "ligand's_intrinsic_charge_e": -0.42}, {"ligand": "OtBu", "count": 1, "distances_Å": {"As–O": 1.753}, "bond_order": 0.86, "relaxed_force_constant_N_per_m": 360, "ligand's_intrinsic_charge_e": -0.39}, {"ligand": "OtBu", "count": 1, "distances_Å": {"As–O": 1.775}, "bond_order": 0.81, "relaxed_force_constant_N_per_m": 339, "ligand's_intrinsic_charge_e": -0.4}], "angles_degrees": {"O–As–O": [95, 97, 103]}, "centre's_charge_e": {"intrinsic": 1.21, "Bader": 1.8}, "dipole_moment_D": 1.51, "highest_filled_level_eV": -6.95, "orbital_gap_eV": 6.73, "zero_point_energy_kJ_per_mol": 992.7, "entropy_at_298_K_J_per_mol_K": 623, "strongest_harmonic_infrared_bands_[cm⁻¹,km/mol]": [[955, 248], [964, 291], [1210, 345], [1390, 126], [3137, 195]], "atoms_Å": "As 0.000 0.000 0.000; C -0.167 -2.145 -3.456; C 0.532 -1.687 -2.187; C 0.906 -2.890 -1.329; C 1.769 -0.869 -2.534; O -0.435 -0.880 -1.506; H 0.489 -2.784 -4.050; H -0.455 -1.283 -4.059; H -1.069 -2.706 -3.208; H 1.392 -2.576 -0.402; H 0.013 -3.464 -1.075; H 1.596 -3.546 -1.863; H 2.466 -1.464 -3.126; H 2.293 -0.537 -1.635; H 1.491 0.016 -3.107; C -1.119 3.419 -0.270; C -0.346 2.601 -1.293; C 0.704 3.462 -1.976; C -1.284 2.000 -2.327; O 0.417 1.596 -0.596; H -1.630 4.251 -0.759; H -0.436 3.824 0.478; H -1.858 2.796 0.233; H 0.231 4.291 -2.508; H 1.273 2.869 -2.694; H 1.396 3.870 -1.239; H -1.799 2.805 -2.856; H -0.732 1.406 -3.055; H -2.029 1.359 -1.858; C -3.432 -1.128 -0.249; C -2.600 -0.640 0.928; C -1.880 -1.806 1.592; C -3.474 0.079 1.941; O -1.680 0.353 0.452; H -2.792 -1.592 -0.998; H -3.949 -0.286 -0.714; H -4.180 -1.851 0.083; H -2.608 -2.508 2.002; H -1.265 -2.355 0.874; H -1.244 -1.459 2.409; H -2.873 0.432 2.781; H -4.251 -0.587 2.323; H -3.954 0.940 1.476"}}, {"species": "NH3", "name": "ammonia", "formula": "H3N", "smiles": "N", "spin": "singlet"}, {"species": "As(NH2)(OtBu)2", "name": "aminobis(tert-butoxy)arsine", "formula": "C8H20AsNO2", "spin": "singlet", "starts_relaxed": {"by the learned potential": 40, "by DFT, until clearly higher": 2}, "in_PBE0-D3(BJ)": {"bonds_to_the_centre": [{"ligand": "NH2", "count": 1, "distances_Å": {"As–N": 1.823}, "bond_order": 0.96, "relaxed_force_constant_N_per_m": 308, "ligand's_intrinsic_charge_e": -0.29}, {"ligand": "OtBu", "count": 2, "distances_Å": {"As–O": 1.784}, "bond_order": 0.8, "relaxed_force_constant_N_per_m": 330, "ligand's_intrinsic_charge_e": -0.42}], "angles_degrees": {"N–As–O": [96], "O–As–O": [95]}, "centre's_charge_e": {"intrinsic": 1.12, "Bader": 1.69}, "dipole_moment_D": 1.0, "highest_filled_level_eV": -6.87, "orbital_gap_eV": 6.67, "zero_point_energy_kJ_per_mol": 730.0, "entropy_at_298_K_J_per_mol_K": 534, "strongest_harmonic_infrared_bands_[cm⁻¹,km/mol]": [[606, 188], [961, 195], [1214, 170], [1390, 89], [3133, 96]], "atoms_Å": "As 0.000 0.000 0.000; N 1.442 0.032 -1.116; H 2.014 0.853 -0.958; H 1.172 -0.004 -2.091; C -0.570 3.021 1.916; C -1.311 2.413 0.734; C -1.916 3.503 -0.135; C -2.402 1.468 1.219; O -0.357 1.745 -0.102; H 0.207 3.698 1.559; H -0.094 2.238 2.506; H -1.256 3.584 2.553; H -2.615 4.113 0.440; H -2.449 3.064 -0.980; H -1.129 4.150 -0.524; H -2.908 0.990 0.377; H -3.146 2.022 1.794; H -1.996 0.691 1.871; C -0.177 -1.441 2.988; C 1.143 -1.019 2.355; C 2.112 -0.548 3.426; C 1.751 -2.169 1.563; O 0.943 0.126 1.518; H -0.028 -2.279 3.671; H -0.608 -0.611 3.551; H -0.894 -1.754 2.225; H 3.050 -0.230 2.969; H 2.322 -1.349 4.137; H 1.691 0.299 3.969; H 2.654 -1.839 1.049; H 1.052 -2.544 0.811; H 2.002 -2.998 2.227"}}, {"species": "tBuOH", "name": "tert-butanol", "formula": "C4H10O", "smiles": "CC(C)(C)O", "spin": "singlet"}], "run_times": ["search over shapes, conformers and spins, with the learned potential OrbMol-v2, 4 runs (4 to 43 atoms): 11 to 614 s each on 4 vCPUs (AMD EPYC).", "PBE0-D3(BJ) relaxations and vibrations, in the DFT code, 2 runs (32 to 43 atoms): 450 to 626 s each on 16 vCPUs (AMD EPYC).", "single points in four functionals, with PBE0's charges and bond orders, in the DFT code, 3 runs (32 to 47 atoms): 140 to 365 s each on 16 vCPUs (AMD EPYC).", "PBE0-D3(BJ) relaxations and vibrations, in the DFT code, 2 runs (4 to 15 atoms): 7 to 30 s each on 4 vCPUs (AMD EPYC).", "single points in four functionals, with PBE0's charges and bond orders, in the DFT code, 2 runs (4 to 15 atoms): 15 to 38 s each on 4 vCPUs (AMD EPYC).", "CCSD(T) in a triple-zeta basis, and MP2 in a quadruple-zeta one, in the DFT code, 2 runs (32 to 43 atoms): 48 to 175 s each on one H200.", "CCSD(T) in a triple-zeta basis, and MP2 in a quadruple-zeta one, in the DFT code (4 atoms): 3 s on 4 vCPUs (AMD EPYC).", "CCSD(T) in a triple-zeta basis, and MP2 in a quadruple-zeta one, in the DFT code (15 atoms): 28 s on 16 vCPUs (AMD EPYC).", "search for the saddle point, with the learned potential OrbMol-v2 (47 atoms): 2,580 s on 4 vCPUs (AMD EPYC).", "PBE0-D3(BJ) saddle search and vibrations, in the DFT code (47 atoms): 522 s on 16 vCPUs (AMD EPYC)."]}